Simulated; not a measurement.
{"formula": "InAlSb2", "space_group": "P-4m2", "property": "point defect", "of": {"defect": "Si on Al's site"}, "method": {"name": "r²SCAN+rVV10 supercell at one k-point, searched from several starting structures in PBEsol, corrected for its size, and set against HSE06's band edges", "program": "VASP 6.6.1, with our DFT code for the band edges and the permittivity, and pydefect 0.10.1 for the correction", "known_error": "Twenty donors' levels were 0.15 eV from measured ones on average, but the seven deeper than 0.1 eV were 0.4 off and the worst 1.4; formation energies were 0.5 eV off for Schottky and Frenkel pairs, nearly all in halides, and a like calculation of neutral oxygen vacancies was 0.8 eV off."}, "notes": ["Charges from +1 to −1 were calculated, in a supercell of 48 atoms whose images lie 11.8 Å apart. There, at one mean-value k-point, away from Γ, VASP relaxed ten defect structures with PBEsol, and then, with r²SCAN+rVV10, the best at each charge that the defect held. A relaxation stops, often at its first step in the second functional, once it is predicted to gain under 4 meV more in the first or 8 meV in the second, and that gain is counted. One that runs out of steps may have up to 50 meV left. The size correction (after Kumagai and Oba) uses a static permittivity of 13.5 to 13.8 by axis.", "Only the nearest neighbours are listed, so longer bonds may be left out.", "The remaining notes are on the crystal's structure and ground state.", "Without spin–orbit coupling, a narrow gap in r²SCAN+rVV10 of a compound of Sb, Te, Hg or Tl can be too wide as well as too narrow.", "With spin–orbit coupling a gap in r²SCAN+rVV10 is usually too narrow, so it needn't be nearer the real one than the gap without."], "structure": {"cell": {"a": 4.476, "c": 6.34}, "sites": [["In", "1a", 0, 0, 0], ["Al", "1c", 0.5, 0.5, 0.5], ["Sb", "2g", 0, 0.5, 0.2669]], "relaxed_in": "r²SCAN+rVV10", "starting_structure": "a calculated one from the Materials Project"}, "values": {"host_band_gap_eV": 1.26, "stable_charges": [1, 0], "transition_levels": [{"charges": "+1/0", "above_valence_band_eV": 1.05, "below_conduction_band_eV": 0.21}], "formation_energy_with_fermi_level_at_valence_band_top_eV": {"+1": 0.3, "0": 1.35, "-1": 2.7}, "formation_energy_with_fermi_level_in_mid_gap_eV": 0.93, "growth_for_these_energies": {"favours_the_defect": "most", "chemical_potentials_from_elements_at_0_K_eV": {"Si": 0.0, "Al": -0.47}, "in_equilibrium_with": ["the phases into which the crystal would decompose, in its place", "elemental Sb", "elemental Si", "solid AlSb from the Materials Project"]}, "unpaired_electrons": {"+1": 0, "0": 1}, "capture_of_a_carrier": {"charge_before": 0, "captures": "hole", "zero_phonon_line_eV": 1.05, "relaxation_energy_eV": 0.11, "mean_phonon_energy_meV": 24, "huang_rhys_factor": 4.8, "classical_barrier_to_nonradiative_capture_eV": 1.94, "emission_peak_if_radiative_eV": 0.93, "emission_width_at_300_K_eV": 0.19}}, "ground_state": {"method": "r²SCAN+rVV10", "program": "our DFT code", "energy_above_hull_meV_per_atom": 8, "magnetic_order": "none"}, "notes_on_the_results": {"notes": ["Aligned by the mean electrostatic potential, HSE06's valence-band top lies 0.16 eV below r²SCAN+rVV10's, and its conduction-band bottom 0.10 eV above r²SCAN+rVV10's, whose gap is 0.99 eV with the supercell's settings. These values leave out spin–orbit coupling, which narrows the ground state's gap by 0.22 eV. Unless it is said below, a deep level stays put while those edges move, so its depth changes by that edge's shift.", "No negative state was found to be stable in the gap (though the crossing (0/−1) lies only 0.09 eV inside the conduction band).", "At a charge of +1, it has 4 Sb at 2.63 Å, where Al had 4 Sb at 2.68 Å. At a charge of 0, with one unpaired electron and 51% of the atoms' spin on one Si and two Sb, it has 4 Sb at 2.66 Å, where Al had 4 Sb at 2.68 Å.", "These energies put the crystal 6 meV per atom above its competing phases of other formulas, which is within the functional's error, so it is taken as level with them, which narrows the chemical potentials' range or fixes them.", "At a charge of 0 the defect can capture a hole from the valence-band top, which frees 1.05 eV. The atoms then move, by 2.4 amu^½ Å in mass-weighted distance, and give 0.11 eV to phonons, so the emission peaks at 0.93 eV. By the forces that set off that motion, the phonons' mean energy is 24 meV, and so the Huang–Rhys factor is 4.8. That makes the band 0.12 eV wide at half its height in the cold, and 0.19 eV at 300 K. The two states' parabolas cross 1.9 eV up, which is the classical barrier to capture without light. Any error in HSE06's gap passes into these energies. Stiff modes rule the phonons' mean energy, so the Huang–Rhys factor is a lower bound. In our tests in GaN, this method's emission peaks were 0.15 to 0.9 eV too low.", "The remaining notes are on the crystal's structure and ground state.", "The crystal lies 8 meV per atom above another structure of this formula, one from Alexandria in space group I-42d."]}, "run_times": {"this_property": ["Our DFT code, r²SCAN single point, 2 runs (4 atoms): 3 s (294 k-points) and 6 s (72 k-points) on 4 vCPUs.", "Our DFT code, r²SCAN single point with band energies, 3 runs (4 atoms): from 4 s (245 k-points, bands at 4 k-points) to 13 s (72 k-points, bands at 66 k-points) on 4 vCPUs (Intel Xeon), summing to 27 s.", "Our DFT code, HSE06 single point with band energies (4 atoms, 108 k-points, bands at 2 k-points): 17 s on 16 vCPUs (AMD EPYC).", "Our DFT code, r²SCAN DFPT Γ-point phonons, permittivity and Born charges with their ground state (4 atoms, 245 k-points, further k-points of its own for the field's response): 78 s on 4 vCPUs (Intel Xeon Platinum 8488C).", "pydefect, finite-size charge corrections, 11 runs: 2 s each on 4 vCPUs (AMD EPYC), summing to 22 s.", "Its runs, timed or not, include those on the perfect crystal, and any on an element, but not those behind its hull of competing phases."]}}